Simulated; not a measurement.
{"material": "amorphous Sn₅₄Zn₃₇In₉ oxide", "family": "amorphous oxide semiconductors", "design": {"base": "Sn", "second": "Zn", "second_percent": 37, "third": "In", "third_percent": 9, "fourth": null, "fourth_percent": 0}, "nominal_atomic_percent": {"In": 3.48, "O": 61.32, "Sn": 20.89, "Zn": 14.31}, "method": "One cell of this glass, which learned potentials quenched from the melt and DFT then relaxed. One cell's values scatter about the glass's. Springs kept the hot anions from pairing. So fast a quench leaves more disorder than a real glass has, and the composition may really crystallise or unmix. VASP then calculated the cells in r²SCAN+rVV10 at one k-point, without spin. A cell counts as relaxed if no force is over 0.15 eV/Å. A learned potential proposes how the ions follow a strain or a field, and directions in which it slides are pinned. That can leave one cell's modulus a fifth too high. The moduli are Voigt's averages, an upper bound. Neighbours are counted within 1.32 times the cation's usual distance to its three nearest anions, and their means are over the cations. The mean bond length averages each kind of bond's median. The formation energy is from the elements' crystals and molecules, whose runs had their own cutoff and k-meshes, with no correction. The electrons' responses are plain r²SCAN's. ε∞ is from our DFT code, by perturbation theory on a 3×3×3 mesh, with the cells as VASP had relaxed them. The ions' part of κ is VASP's, with Born charges from a finite field at one k-point. The spectrum is VASP's, of independent electrons on a 3×3×3 mesh, with the empty bands raised by HSE06's shift. Tauc's line is fitted where α is 30,000 to 200,000 per cm, and no gap is given where it ends well below the cells' lowest transitions. The index is at 633 nm, from our DFT code's ε∞, with that spectrum's dispersion.", "check_against_measurements": {"summary": "Against measurements on dense films and bulk glasses of oxides and oxynitrides, this method's mean error, and its root-mean-square error in a change, were: density 1% low and 5% (45 cases); Young's modulus 18% low and 21% (29 cases); index 1% high and 3% (34 cases); dielectric constant κ 3% low and 37% (76 cases); Tauc gap 13% low and 23% (31 cases, and 1 with no value). Over amorphous materials of all sorts, they were 1% high and 2% for 50 bond lengths, and 1% high and 13% for 53 coordination numbers. No formation energy or thermal conductivity was compared. Those cases had ε∞ from VASP's finite field at one k-point, so the index and κ with our DFT code's ε∞ haven't been compared with measurements.", "properties": {"density": {"bar": "met", "least_change_taken_as_resolved": "12%"}, "Young's modulus": {"bar": "missed, with an error in a change of 21% (23% among films), against a bar of 11% and 64% for predicting no change", "least_change_taken_as_resolved": "26%"}, "refractive index": {"bar": "missed, with an error in a change of 4.1% among films, against a bar of 3.5% and 19% for predicting no change", "least_change_taken_as_resolved": "7%"}, "dielectric constant κ": {"bar": "missed, with an error in a change of 37% (45% among films), against a bar of 15% and 90% for predicting no change", "least_change_taken_as_resolved": "57%"}, "mean bond length": {"bar": "missed, with an error in a change of 2.7% among films, against a bar of 2% and 22% for predicting no change", "least_change_taken_as_resolved": "4%"}, "mean coordination number": {"bar": "missed, with an error in a change of 13% (15% among films), against a bar of 10% and 69% for predicting no change", "least_change_taken_as_resolved": "17%"}}}, "atoms_in_the_cell": {"In": 4, "O": 62, "Sn": 21, "Zn": 14}, "density_g_per_cm3": 6.525, "youngs_modulus_gpa": 124.637, "mean_coordination": 5.41, "mean_bond_length_angstrom": 2.067, "formation_energy_ev_per_atom": -1.724, "static_dielectric_constant": 15.013, "refractive_index": 2.152, "bulk_modulus_gpa": 110.457, "shear_modulus_gpa": 47.501, "electronic_dielectric_constant": 4.385, "hse06_gap_between_levels_at_gamma_ev": 2.385, "failures": [], "structure_from_the_learned_potential": {"cubic_cell_side_angstrom": 10.741, "positions_angstrom": {"In": [[5.608, 5.738, 2.117], [8.384, 2.914, 1.508], [0.735, 5.955, 4.548], [7.397, 5.105, 8.95]], "O": [[4.884, 2.778, 3.946], [0.837, 4.291, 8.463], [10.717, 9.607, 1.35], [7.621, 7.392, 9.446], [3.144, 10.612, 5.709], [9.622, 7.379, 4.519], [0.54, 10.261, 6.663], [2.821, 8.608, 2.853], [8.859, 8.799, 6.846], [9.896, 9.568, 9.211], [9.853, 4.841, 5.222], [6.018, 7.754, 2.034], [0.507, 6.968, 2.538], [4.458, 5.686, 4.015], [7.882, 9.496, 3.58], [6.822, 7.483, 5.426], [3.823, 5.895, 1.094], [8.691, 7.064, 1.693], [2.283, 8.155, 10.714], [7.89, 2.776, 5.743], [10.609, 1.995, 4.941], [9.108, 4.38, 10.604], [2.148, 0.146, 10.71], [1.848, 4.441, 3.218], [1.332, 5.503, 0.522], [6.876, 2.123, 0.279], [4.685, 0.526, 9.414], [5.781, 6.212, 7.904], [0.916, 2.732, 0.12], [7.54, 1.694, 3.162], [6.827, 4.997, 5.26], [6.044, 3.355, 8.511], [8.763, 6.041, 7.516], [4.551, 10.356, 1.362], [2.425, 2.213, 4.621], [8.341, 0.292, 5.835], [0.565, 7.468, 7.88], [2.913, 6.2, 8.349], [5.466, 1.367, 6.418], [2.757, 1.986, 7.458], [3.607, 4.013, 9.51], [1.566, 7.753, 5.349], [1.714, 1.107, 2.398], [10.533, 9.874, 3.921], [5.008, 8.109, 10.027], [5.827, 9.557, 7.176], [9.976, 1.577, 2.272], [1.928, 4.746, 5.885], [10.298, 6.997, 10.222], [7.089, 4.374, 2.528], [4.361, 4.282, 6.383], [7.506, 9.818, 0.876], [6.009, 5.047, 10.634], [4.081, 7.706, 6.071], [5.397, 10.019, 4.242], [3.045, 9.404, 8.26], [10.002, 4.163, 2.449], [10.574, 1.805, 7.609], [9.538, 1.368, 10.331], [3.996, 2.897, 1.123], [8.639, 3.415, 8.156], [7.76, 0.563, 8.418]], "Sn": [[0.653, 2.765, 3.229], [1.44, 1.229, 6.138], [0.392, 0.846, 0.727], [10.105, 5.7, 1.118], [9.517, 10.725, 7.578], [7.063, 2.114, 7.392], [8.411, 6.183, 5.558], [9.529, 8.53, 2.758], [2.406, 7.798, 7.201], [6.801, 3.25, 4.157], [9.378, 7.695, 8.51], [6.175, 9.716, 2.373], [5.279, 3.095, 10.343], [2.758, 4.096, 7.689], [10.26, 3.045, 9.356], [4.236, 0.194, 7.498], [3.37, 4.03, 4.561], [5.263, 6.096, 5.958], [7.075, 9.481, 5.593], [2.341, 7.041, 1.631], [3.722, 9.621, 10.297]], "Zn": [[4.44, 6.158, 9.764], [3.63, 8.846, 4.585], [6.055, 8.112, 8.391], [4.419, 1.064, 4.693], [1.44, 9.926, 2.9], [2.464, 3.919, 0.427], [0.521, 8.824, 10.368], [1.107, 6.062, 9.304], [9.081, 0.743, 4.019], [3.397, 1.147, 1.39], [7.215, 7.877, 0.472], [7.691, 0.479, 10.355], [9.72, 3.293, 6.338], [10.639, 8.781, 5.584]]}}, "structure_relaxed_by_dft": {"cubic_cell_side_angstrom": 10.734, "positions_angstrom": {"In": [[5.61, 5.729, 2.111], [8.377, 2.904, 1.501], [0.735, 5.953, 4.536], [7.391, 5.099, 8.939]], "O": [[4.881, 2.779, 3.932], [0.838, 4.292, 8.46], [10.71, 9.6, 1.355], [7.613, 7.377, 9.436], [3.135, 10.599, 5.705], [9.608, 7.374, 4.51], [0.549, 10.247, 6.672], [2.822, 8.6, 2.853], [8.851, 8.798, 6.849], [9.886, 9.564, 9.217], [9.847, 4.835, 5.204], [6.003, 7.755, 2.049], [0.507, 6.973, 2.539], [4.442, 5.69, 4.007], [7.876, 9.492, 3.587], [6.814, 7.485, 5.436], [3.826, 5.887, 1.087], [8.673, 7.056, 1.7], [2.295, 8.146, 10.71], [7.894, 2.792, 5.729], [10.611, 1.996, 4.933], [9.101, 4.383, 10.586], [2.14, 0.143, 10.696], [1.858, 4.434, 3.201], [1.329, 5.501, 0.524], [6.868, 2.113, 0.281], [4.683, 0.544, 9.415], [5.779, 6.198, 7.896], [0.917, 2.733, 0.133], [7.511, 1.667, 3.152], [6.816, 5.002, 5.226], [6.042, 3.344, 8.495], [8.755, 6.039, 7.502], [4.546, 10.353, 1.364], [2.43, 2.206, 4.62], [8.33, 0.307, 5.846], [0.563, 7.467, 7.882], [2.911, 6.196, 8.338], [5.467, 1.369, 6.403], [2.752, 1.982, 7.459], [3.601, 4.0, 9.506], [1.564, 7.744, 5.344], [1.709, 1.11, 2.399], [10.524, 9.873, 3.932], [5.015, 8.109, 10.021], [5.821, 9.563, 7.179], [9.958, 1.574, 2.268], [1.912, 4.73, 5.877], [10.289, 7.0, 10.222], [7.098, 4.368, 2.521], [4.355, 4.282, 6.377], [7.504, 9.8, 0.88], [6.012, 5.033, 10.628], [4.078, 7.7, 6.074], [5.387, 10.018, 4.245], [3.052, 9.405, 8.257], [9.999, 4.16, 2.44], [10.582, 1.803, 7.609], [9.532, 1.365, 10.314], [4.008, 2.902, 1.135], [8.641, 3.412, 8.145], [7.757, 0.56, 8.416]], "Sn": [[0.652, 2.765, 3.218], [1.443, 1.22, 6.131], [0.387, 0.842, 0.726], [10.093, 5.702, 1.118], [9.519, 10.718, 7.585], [7.073, 2.106, 7.376], [8.403, 6.175, 5.548], [9.518, 8.53, 2.756], [2.401, 7.802, 7.198], [6.796, 3.239, 4.145], [9.369, 7.69, 8.509], [6.172, 9.723, 2.378], [5.274, 3.081, 10.325], [2.756, 4.097, 7.684], [10.258, 3.047, 9.353], [4.233, 0.209, 7.494], [3.369, 4.022, 4.557], [5.258, 6.096, 5.947], [7.068, 9.483, 5.594], [2.346, 7.033, 1.635], [3.722, 9.618, 10.291]], "Zn": [[4.438, 6.15, 9.757], [3.618, 8.832, 4.585], [6.048, 8.103, 8.375], [4.415, 1.057, 4.671], [1.441, 9.922, 2.915], [2.473, 3.925, 0.448], [0.531, 8.82, 10.361], [1.112, 6.062, 9.306], [9.072, 0.742, 4.021], [3.392, 1.154, 1.387], [7.186, 7.859, 0.465], [7.681, 0.465, 10.349], [9.732, 3.301, 6.334], [10.623, 8.77, 5.588]]}}, "run_times": ["r²SCAN response to a field in our DFT code, 4 runs (101 to 103 atoms): 28 to 33 s each on one H100."]}